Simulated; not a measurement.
{"formula": "Ca3Cu2Zn3", "space_group": "Cmcm", "property": "orbital make-up of the electronic states", "method": {"name": "r²SCAN, with Löwdin's projections of the states", "program": "our DFT code", "known_error": "In our tests on 61 crystals, our DFT code and VASP agreed within 0.05 eV on a centre and 1 point on a share nine times in ten, but another choice of orbitals often changes a share by 10 to 60% of itself, and typically moves a centre by 0.1 eV, or by 0.3 for an early metal's d and 0.7 for a metal's p."}, "notes": ["Our DFT code projects the states on free atoms' orbitals, made orthogonal by Löwdin's method, and our own script averages over energy, so counts and shares are approximate.", "A shell's centre is the mean energy of the middle 80% of its filled states, over all its element's atoms, and its marks are the means around their 10% and 90% points. Its count includes its share of the bonds, so a formally empty shell has one too.", "In our tests against measurement (in arXiv:1505.05245 and arXiv:2007.11150), r²SCAN put the d states of Zn and Cd 1.6 to 3.2 eV too high.", "Energies are from the Fermi level, and states are counted down to −12 eV, or −17 for Zn 3d. A shell may have gaps between its marks, so its centre is a mean and needn't be a level. Weight in a distant band can pull a mark far out, and the centre too.", "Densities of states are of both spins, and are converged to about 5%, except beside narrow peaks and in dips. Those at the Fermi level are averaged over about 0.1 eV, so beside a steep edge they take in its tail.", "The empty d shell of Ca is projected on for the shares, and not for the counts.", "The d shell of Ca is wide enough to take in part of the neighbours' states, so its weight at the Fermi level can be too high."], "caution": "Some of these results are doubtful; see the notes after them.", "values": {"filled_shells": {"Cu 3d": {"electrons_per_atom": 9.9, "centre_eV": -3.06, "lower_mark_eV": -3.5, "upper_mark_eV": -2.7}, "Zn 3d": {"electrons_per_atom": 10.0, "centre_eV": -7.39, "lower_mark_eV": -7.5, "upper_mark_eV": -7.2}}, "states_at_the_fermi_level_per_eV_per_atom": 0.64, "mean_states_per_eV_per_atom_in_ranges_from_the_fermi_level": {"−1.5 to 0 eV": 0.41, "−0.3 to 0 eV": 0.53, "0 to 0.3 eV": 0.66, "0 to 1.5 eV": 0.56}, "shares_at_the_fermi_level_percent": {"Ca 3d": 41, "Cu 3d": 3, "the rest": 56}, "states_at_the_fermi_level_per_eV_per_atom_of_its_element": {"Ca 3d": 0.69, "Cu 3d": 0.072, "Zn 3d": 0.006}}, "structure": {"cell": {"a": 4.422, "b": 10.321, "c": 14.747}, "sites": [["Ca", "4c", 0, 0.1149, 0.25], ["Ca", "8f", 0, 0.4091, 0.1064], ["Cu", "8f", 0, 0.2938, 0.5965], ["Zn", "4c", 0, 0.8124, 0.25], ["Zn", "8f", 0, 0.124, 0.0373]], "relaxed_in": "r²SCAN", "starting_structure": "a calculated one from the Alexandria database"}, "ground_state": {"method": "r²SCAN", "program": "our DFT code", "energy_above_hull_meV_per_atom": 10, "magnetic_order": "none"}, "notes_on_the_results": {"notes": ["Within 1.5 eV of the Fermi level the density of states, per eV and atom and averaged over about 0.1 eV, is highest (0.68) at +0.10 eV. Within 1.5 eV of the Fermi level it is lowest (0.28) at the lower end of that range.", "The rest of the states lies in shells that aren't named, such as most elements' outer s, or in no orbital, as between the atoms. At the Fermi level it is so large that the named shells are a poor description. Most metals' empty p shells aren't projected on, so their neighbours' counts and shares take in part of that weight."]}, "run_times": {"this_property": ["Our DFT code, r²SCAN single point with density of states, 2 runs (16 atoms, 243 k-points, 1,280-point k-mesh for the density of states): 59 s each on 16 vCPUs (AMD EPYC).", "Of these, the runs added for the analysis of the shells (methods run: r²SCAN) used 16 vCPU-minutes.", "Of these, the runs added for the analysis of the Fermi level (methods run: r²SCAN) used 16 vCPU-minutes.", "A calculation may also rest on runs that weren't added for it."]}}